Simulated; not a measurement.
{"formula": "LaCuIn", "space_group": "P-62m", "property": "electric field gradients and quadrupole couplings", "method": {"name": "r²SCAN", "program": "dft", "known_error": "In our tests on 74 crystals, 83 quadrupole couplings of various elements lay typically 10% from the measured ones, and within 25% four times in five, though small ones can be far off."}, "notes": ["The gradients are for atoms at rest. Vzz is the tensor's principal value of largest size. A coupling is the size of eQVzz/h, for the isotope's tabulated quadrupole moment Q (Stone, IAEA, INDC(NDS)-0833, 2021). A site's number counts its element's sites in the structure's order.", "Spin–orbit coupling is left out, which can move the gradients at and beside In. In our tests it moved some heavy elements' by next to nothing, and Bi's in Bi₂Se₃ by over half."], "caution": "Some of these results are doubtful; see the notes after them.", "structure": {"cell": {"a": 7.579, "c": 4.256}, "sites": [["La", "3f", 0.4183, 0, 0], ["Cu", "1a", 0, 0, 0], ["Cu", "2d", "1/3", "2/3", 0.5], ["In", "3g", 0.7598, 0, 0.5]], "relaxed_in": "r²SCAN", "starting_structure": "a calculated one from the Open Quantum Materials Database"}, "values": {"sites": {"La": {"Vzz_1e21_V_per_m2": 5.03, "asymmetry": 0.43, "isotope": "139La", "quadrupole_coupling_size_MHz": 25.1, "highest_NQR_line_MHz": 5.27}, "Cu1": {"Vzz_1e21_V_per_m2": -0.74, "asymmetry": 0.0, "Vzz_axis": "along c", "isotope": "63Cu", "quadrupole_coupling_size_MHz": 3.96, "highest_NQR_line_MHz": 1.98}, "Cu2": {"Vzz_1e21_V_per_m2": 5.75, "asymmetry": 0.0, "Vzz_axis": "along c", "isotope": "63Cu", "quadrupole_coupling_size_MHz": 30.6, "highest_NQR_line_MHz": 15.3}, "In": {"Vzz_1e21_V_per_m2": 6.16, "asymmetry": 0.19, "isotope": "115In", "quadrupole_coupling_size_MHz": 115, "highest_NQR_line_MHz": 19.1}}}, "ground_state": {"method": "r²SCAN", "program": "dft", "energy_above_hull_meV_per_atom": 0, "magnetic_order": "none"}, "notes_on_the_results": {"notes": ["By Löwdin's projections, Cu1's d orbitals hold 9.70 electrons, and dxy + dx²−y² − (dxz + dyz)/2 − dz² is +0.02, with z along the axis of Vzz; Cu2's d orbitals hold 9.69 electrons, and dxy + dx²−y² − (dxz + dyz)/2 − dz² is +0.02, with z along the axis of Vzz. These counts move charge from anions to cations, so they compare only between sites with like neighbours, and to about 0.03 electron. A positive imbalance makes Vzz more positive, but uneven p orbitals, which aren't counted, often outweigh it.", "At La and In, a coarser mesh of k-points may change the gradient by up to a quarter, or by 0.04 × 10²¹ V/m² where it is small."]}, "run_times": {"this_property": ["r²SCAN single point with electric field gradients (9 atoms, 2,299 k-points): 37 s on 16 vCPUs (Intel Xeon).", "r²SCAN single point with electric field gradients (9 atoms, 1,215 k-points): 34 s on 4 vCPUs (AMD EPYC).", "r²SCAN single point (9 atoms, 588 k-points): 70 s on 4 vCPUs (AMD EPYC).", "Together these used 17 vCPU-minutes."]}}